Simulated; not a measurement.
{"formula": "LaNi", "space_group": "Cmcm", "property": "relaxed structure and ground state", "method": {"name": "r²SCAN+rVV10", "program": "dft", "in_general": "The crystal is relaxed with density functional theory in a plane-wave PAW code, using r²SCAN+rVV10, with spin. That is r²SCAN, a meta-GGA functional, with the nonlocal rVV10 term for dispersion forces. DFT starts from a learned potential's guess (PET-MAD or PET-OMat) where that lies near the starting structure, and from the starting structure too where the guess goes far. A few collinear magnetic orders are tried wherever a moment survives, and the relaxation keeps the starting symmetry unless such an order lowers it. All this is at 0 K, for perfectly ordered crystals, without zero-point energy, spin–orbit coupling or a Hubbard U."}, "values": {"volume_Å3_per_atom": 22.26, "density_g_per_cm3": 7.37, "formation_energy_eV_per_atom": -0.251, "cohesive_energy_eV_per_atom": 4.82, "band_gap_eV": 0.0, "magnetic_order": "none"}, "structure": {"cell": {"a": 3.798, "b": 10.882, "c": 4.309}, "sites": [["La", "4c", 0, 0.1336, 0.25], ["Ni", "4c", 0, 0.4259, 0.25]], "relaxed_in": "r²SCAN+rVV10", "starting_structure": "a calculated one from the Materials Project", "before_relaxation": {"space_group": "Cmcm", "cell": {"a": 3.81, "b": 10.904, "c": 4.363}, "sites": [["La", "4c", 0, 0.1335, 0.25], ["Ni", "4c", 0, 0.4272, 0.25]]}}, "notes_on_the_results": {"notes": ["Relaxed LaNi: space group Cmcm, 4 atoms in the primitive cell, 22.26 Å³ per atom, 7.37 g/cm³", "Neighbours: La has 7 Ni (4 at 2.94, 2 at 2.95 and 1 at 3.18 Å) and 8 La (2 at 3.62, 2 at 3.80 and 4 at 3.83 Å). Ni has 2 Ni at 2.69 Å and 7 La (4 at 2.94, 2 at 2.95 and 1 at 3.18 Å).", "Formation energy: −0.251 eV per atom, from double hcp La (space group P6_3/mmc) and ferromagnetic fcc Ni (space group Fm-3m).", "Cohesive energy: 4.82 eV per atom, from free atoms. The elements' own are La 4.23, Ni 4.91. The calculated values leave out spin–orbit coupling, which lowers the cohesive energy of this crystal by 0.08 eV per atom, to 4.74. That estimate has only the changes in the elements' own cohesive energies.", "Magnetism: no moments. No lower state came from starting with parallel or opposed spins.", "Band gap (r²SCAN+rVV10): none, so it is a metal. The density of states at the Fermi level, averaged over about 0.1 eV, is 0.78 per eV per atom."]}, "run_times": {"this_calculation": ["r²SCAN+rVV10 single point, 9 runs: from 8 s (4 atoms, 420 k-points, light settings) to 25 s (8 atoms, 210 k-points, spin-polarised, light settings) on 4 vCPUs, summing to 2.1 min.", "r²SCAN+rVV10 single point, 2 runs (8 atoms, 192 k-points, spin-polarised, light settings): 8 s each on 16 vCPUs (AMD EPYC).", "r²SCAN+rVV10 relaxation (4 atoms, 400 k-points, 7 steps): 17 s on 4 vCPUs (Intel Xeon).", "r²SCAN+rVV10 relaxation (4 atoms, 2,352 k-points, 7 steps): 22 s on 16 vCPUs (AMD EPYC).", "r²SCAN+rVV10 single point with band energies (4 atoms, 480 k-points, bands at 418 k-points): 13 s on 16 vCPUs (Intel Xeon).", "Together these used 23 vCPU-minutes."]}}